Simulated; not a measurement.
{"formula": "Li4CeSc3Se8", "space_group": "R-3m", "property": "band gap", "method": {"name": "HSE06, without phonons or spin–orbit coupling", "program": "dft", "known_error": "We have no test on such magnets, and in our tests on 44 magnetic insulators of 3d metals HSE06 missed the measured gap by 0.7 eV on average."}, "notes": ["Whether the gap is direct is left open, since the calculated cell is nearly 4 copies of a smaller one, whose bands it folds together.", "The remaining notes are on the crystal's structure and ground state.", "r²SCAN leaves the 4f electron of trivalent Ce at the Fermi level, which can make an insulator a metal. A partly filled 4f shell has several states in r²SCAN, and a calculation can end in one that is up to 0.1 eV per atom above the lowest.", "r²SCAN can choose the wrong magnetic order, or give one to a crystal that really has none."], "caution": "Some of these results are doubtful; see the notes after them.", "structure": {"cell": {"a": 7.926, "c": 19.289}, "sites": [["Li", "3a", 0, 0, 0], ["Li", "9e", 0.5, 0, 0], ["Ce", "3b", 0, 0, 0.5], ["Sc", "9d", 0.5, 0, 0.5], ["Se", "6c", 0, 0, 0.2461], ["Se", "18h", 0.1571, 0.8429, 0.0842]], "relaxed_in": "r²SCAN", "starting_structure": "a calculated one from the Alexandria database"}, "values": {"band_gap_eV": 2.16, "gap_type": null, "least_direct_gap_eV": null}, "ground_state": {"method": "r²SCAN", "program": "dft", "energy_above_hull_meV_per_atom": 24, "band_gap_eV": 0.19, "magnetic_order": "ferromagnetic", "kind_of_order_is_decided_in_this_method": false}, "notes_on_the_results": {"notes": ["HSE06's state is the lower of two that were found with the d or f orbitals filled differently, by 68 meV per atom.", "The remaining notes are on the crystal's structure and ground state.", "The magnetic order is undecided, since the states that were compared may fill their orbitals differently."]}, "run_times": {"this_property": ["HSE06 single point with band energies, 2 runs (16 atoms, 3×3×3 k-mesh, bands at 4 k-points, spin-polarised): 5.2 to 8.6 min each on 16 vCPUs (Intel Xeon).", "PBEsol+U single point, 2 runs (16 atoms, 2×2×2 k-mesh, spin-polarised): 14 to 34 s each on 4 vCPUs (Intel Xeon).", "PBEsol+U search for the lowest filling of the orbitals (16 atoms, 2×2×2 k-mesh, spin-polarised, light settings): 54 s on 4 vCPUs (Intel Xeon).", "Together these used 3.8 vCPU-hours."]}}